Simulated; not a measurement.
{"formula": "Pd8AuGe2", "space_group": "Immm", "property": "plasma frequency and Fermi velocity", "method": {"name": "r²SCAN", "program": "The DFT code and BoltzTraP2 26.3.1", "known_error": "In our tests on 28 metals, its plasma frequencies missed the measured ones by 13% in the median and were mostly too high, most of all in the magnets Fe and FeSn, at 1.7 and 2.6 times the measured."}, "notes": ["BoltzTraP2 interpolated the bands from 1513 irreducible k-points. The sums over the Fermi surface are at 300 K, without spin–orbit coupling. The plasma frequency is Drude's, unscreened. All electrons are taken to have one mean free path λ, which isn't calculated. Correlations that make electrons heavier are left out."], "structure": {"cell": {"a": 4.01, "b": 7.007, "c": 12.05}, "sites": [["Pd", "4g", 0, 0.3043, 0], ["Pd", "4i", 0, 0, 0.1525], ["Pd", "8l", 0, 0.2205, 0.337], ["Au", "2b", 0, 0.5, 0.5], ["Ge", "4j", 0.5, 0, 0.3142]], "relaxed_in": "r²SCAN", "starting_structure": "a calculated one from the Alexandria database"}, "values": {"plasma_frequency_eV": 4.36, "rms_fermi_velocity_1e5_m_per_s": 5.27, "resistivity_times_mean_free_path_1e-16_ohm_m2": 15.2, "lowest_plasma_frequency_eV": 3.96, "highest_plasma_frequency_eV": 4.87, "resistivity_times_mean_free_path_along_best_axis_1e-16_ohm_m2": 13.6, "resistivity_times_mean_free_path_along_worst_axis_1e-16_ohm_m2": 17.0}, "ground_state": {"method": "r²SCAN", "program": "dft", "energy_above_hull_meV_per_atom": 27, "magnetic_order": "none"}, "notes_on_the_results": {"notes": ["The plasma frequency is 4.87 eV along a, 4.18 along c and 3.96 along b, with a root mean square of 4.36. On their own k-mesh, these sums have 0.40 states per eV and atom at the Fermi level.", "The resistivity times λ is 13.6 × 10⁻¹⁶ Ω m² along a, 15.5 along c and 17.0 along b, with a harmonic mean of 15.2."]}, "run_times": {"this_property": ["r²SCAN single point with band energies, 8 runs (11 atoms, 300 k-points): from 12 s (bands at 93 k-points) to 42 s (bands at 756 k-points) on 16 vCPUs (Intel Xeon), summing to 3.7 min.", "BoltzTraP2, band interpolation and Boltzmann transport, 4 runs (11 atoms, 6 bands): from 5 s (93 irreducible k-points) to 14 s (1,513 irreducible k-points) on 4 vCPUs (AMD EPYC), summing to 33 s.", "Together these used 62 vCPU-minutes."]}}